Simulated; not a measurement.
{"formula": "Sc4NiRu2In", "space_group": "R-3m", "property": "optical response and colour of a metal", "method": {"name": "r²SCAN", "program": "dft", "known_error": "In our tests on 21 metals, its reflectance near 633 nm missed the measured one by 4 percentage points in the median, but by 19 to 28 in copper, TiN and AuAl₂, and in an earlier test by 38 in VN."}, "notes": ["The spectrum is that of independent particles, without local fields or spin–orbit coupling. The free electrons' damping isn't calculated, but taken as 0.1 eV. The transitions between bands are smeared by 0.1 eV, and their lifetimes, which would smooth peaks and dips, are left out.", "A reflectance is a flat surface's at normal incidence, and the colour is that of its mirror reflection in daylight. They and ε are means over polarisations. The film is free-standing and has that mean ε, and the sunlight is AM1.5G. The sphere is far smaller than the wavelength, and a value for a range is a mean over photon energy. The dip is the lowest clear local minimum from 390 to 750 nm, and its place is only rough.", "The lowest plasmon is taken as the first energy at which ε₁ rises through zero with an ε₂ under 2, or under 5 if that zero is sharp. The strongest peak of energy loss can lie far higher. Over 8 eV ε₁ often grazes zero, so the plasmon can be many eV wide, and another zero could have counted. Its energy hasn't been tested against measurement."], "structure": {"cell": {"a": 4.615, "c": 22.728}, "sites": [["Sc", "6c", 0, 0, 0.117], ["Sc", "6c", 0, 0, 0.3695], ["Ni", "3a", 0, 0, 0], ["Ru", "6c", 0, 0, 0.2496], ["In", "3b", 0, 0, 0.5]], "relaxed_in": "r²SCAN", "starting_structure": "a calculated one from the Alexandria database"}, "values": {"unscreened_plasma_energy_of_free_electrons_eV": 3.87, "least_unscreened_plasma_energy_over_polarisations_eV": 3.66, "polarisation_of_plasmon_and_onset": "none, as they are those of the mean ε", "lowest_plasmon_eV": 13.53, "interband_onset_eV": null, "reflectance_percent": {"450 nm": 41, "550 nm": 41, "633 nm": 40, "650 nm": 41}, "permittivity_at_633_nm": {"ε1": 2.0, "ε2": 11}, "dip_in_reflectance": {"wavelength_nm": 620, "reflectance_percent": 40}, "interband_ε2": {"0.5 eV": 114, "0.75 eV": 61, "1 eV": 34, "1.25 eV": 17, "1.5 eV": 11, "2 eV": 11, "3 eV": 14, "5 eV": 9.5}, "colour_CIELAB": {"L*": 70, "a*": -1, "b*": -1, "C*": 1}, "sunlight_absorbed_by_an_opaque_piece_percent": 43, "daylight_through_a_10_nm_film_percent": 36, "width_of_hyperbolic_range_eV": 0.0, "absorption_of_a_small_sphere_in_water_um2_per_um3": {"400 to 700 nm": 15, "700 to 1350 nm": 8.1}, "mean_interband_ε2_from_800_to_2500_nm": 41}, "ground_state": {"method": "r²SCAN", "program": "dft", "energy_above_hull_meV_per_atom": 82, "magnetic_order": "none"}, "notes_on_the_results": {"notes": ["The free electrons' plasma energy is 3.87 eV (4.0 across c and 3.7 along c). The mean ε₁ first rises through zero at 1.84 eV, but with an ε₂ of 11 that is too damped to count as a plasmon. The lowest zero that is sharp, or has little loss, is the plasmon at 13.53 eV.", "Up to 8 eV, the mean ε₂ of the transitions between bands has a local peak of 18 at 3.7 eV. It is already over 1 at 0.3 eV, the lowest energy that is looked at, so no onset is given. A clear window, in which it stays under 1 just above the plasmon, is looked for only where the plasmon lies under 5 eV.", "At 633 nm, depending on the polarisation, it reflects 41% across c and 38% along c, a contrast of 3 points.", "Between 0.5 and 5 eV, a small sphere of it in water absorbs with its most prominent peak at 1.75 eV, where its cross-section for each volume is 17 μm² per μm³ and ε is −2.2 + 9.3i for the polarisation that absorbs most. By 5 eV that cross-section has risen further, to 56. The sphere's plasmon needs ε₁ near −3.5 and a small ε₂."]}, "run_times": {"this_property": ["r²SCAN single point with independent-particle optics (8 atoms, 500 k-points, 132 bands, k·p interpolation between the k-points): 1.7 min on 4 vCPUs (Intel Xeon)."]}}